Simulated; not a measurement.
{"material": "amorphous Si₅₃C₃₀H₁₀N₇ at 2.502 g/cm³", "family": "covalent amorphous films", "design": {"base": "Si", "second": "H", "second_percent": 10, "third": "N", "third_percent": 7, "fourth": "C", "fourth_percent": 30, "packing": 100}, "nominal_atomic_percent": {"C": 30.0, "H": 10.0, "N": 7.0, "Si": 53.0}, "method": "One cell of this glass, which learned potentials quenched from the melt and DFT then relaxed. One cell's values scatter about the glass's. Springs hindered gas molecules from forming while it was hot, and where there is Si they also hinder any O from bonding to C or H. The density is an input. So fast a quench leaves far more dangling bonds than a real film has, and the composition may really crystallise or unmix. VASP then calculated the cells in r²SCAN+rVV10 at one k-point, without spin. A cell counts as relaxed if no force is over 0.15 eV/Å. A learned potential proposes how the ions follow a strain or a field, and directions in which it slides are pinned. That can leave one cell's modulus a fifth too high. The moduli are Voigt's averages, an upper bound. Neighbours are counted within 0.4 Å of the sum of their covalent radii but not across four-membered rings, and their means are over the atoms other than hydrogen. The mean bond length averages each kind of bond's median, and leaves out bonds to hydrogen. The formation energy is from the elements' crystals and molecules, whose runs had their own cutoff and k-meshes, with no correction. The electrons' responses are plain r²SCAN's. The spectrum is of independent electrons on a finer mesh, with the empty bands raised by HSE06's shift. The index is at 633 nm, from ε∞ in a finite field, with that spectrum's dispersion. A defect's absorption can pull a cell's index below √ε∞.", "check_against_measurements": {"summary": "Against measurements on deposited films, at their measured densities, this method's mean error, and its root-mean-square error in a change, were: Young's modulus 15% high and 31% (9 cases, and 4 with no value); index 31% high and 76% (10 cases, and 7 with no value); dielectric constant κ 4% low and 23% (13 cases, and 1 with no value). Over amorphous materials of all sorts, they were 1% high and 2% for 50 bond lengths, and 1% high and 13% for 53 coordination numbers. The index did no better than predicting no change. No formation energy or thermal conductivity was compared.", "properties": {"Young's modulus": {"bar": "missed, with an error in a change of 31%, against a bar of 22% and 143% for predicting no change", "least_change_taken_as_resolved": "37%"}, "dielectric constant κ": {"bar": "missed, with an error in a change of 23%, against a bar of 15% and 40% for predicting no change", "least_change_taken_as_resolved": "27%"}, "mean bond length": {"bar": "missed, with an error in a change of 2.7% among films, against a bar of 2% and 22% for predicting no change", "least_change_taken_as_resolved": "4%"}, "mean coordination number": {"bar": "missed, with an error in a change of 13% (15% among films), against a bar of 10% and 69% for predicting no change", "least_change_taken_as_resolved": "17%"}}, "failed": {"refractive index": "an error in a change of 76%, against a bar of 3.5% and 18% for predicting no change"}}, "atoms_in_the_cell": {"C": 32, "H": 11, "N": 7, "Si": 57}, "density_g_per_cm3": 2.502, "youngs_modulus_gpa": 192.121, "mean_coordination": 3.885, "mean_bond_length_angstrom": 1.986, "formation_energy_ev_per_atom": 0.04, "pressure_gpa": -6.625, "static_dielectric_constant": 11.415, "refractive_index": 3.006, "bulk_modulus_gpa": 96.462, "shear_modulus_gpa": 82.24, "electronic_dielectric_constant": 7.854, "hse06_gap_between_levels_at_gamma_ev": 1.219, "failures": [], "structure_from_the_learned_potential": {"cubic_cell_side_angstrom": 11.16, "positions_angstrom": {"C": [[3.895, 6.528, 1.764], [4.668, 9.215, 2.126], [5.378, 7.332, 4.319], [6.974, 9.724, 5.723], [9.801, 1.263, 4.242], [0.933, 5.15, 1.37], [3.777, 2.014, 4.956], [10.566, 7.467, 2.672], [4.173, 10.232, 5.292], [6.55, 0.756, 9.586], [0.517, 7.649, 5.813], [1.371, 11.029, 5.267], [3.077, 0.867, 7.777], [9.86, 9.653, 5.725], [8.22, 1.101, 6.942], [6.732, 9.401, 11.088], [1.79, 5.66, 4.221], [8.187, 9.332, 8.471], [2.941, 3.351, 2.038], [8.47, 7.163, 4.713], [8.261, 9.903, 2.935], [10.146, 4.424, 3.664], [6.317, 7.16, 7.235], [1.725, 8.9, 0.702], [9.443, 9.051, 0.31], [2.966, 0.261, 2.67], [3.822, 10.998, 10.742], [2.329, 8.505, 3.646], [4.589, 4.473, 6.933], [0.058, 10.365, 2.594], [7.907, 6.57, 10.089], [4.993, 9.6, 8.239]], "H": [[8.571, 2.611, 2.218], [0.931, 4.592, 9.82], [10.498, 0.301, 0.15], [2.407, 9.624, 8.971], [7.563, 2.798, 4.826], [5.956, 2.578, 7.522], [5.622, 3.473, 1.796], [10.767, 10.226, 9.241], [0.389, 4.068, 6.088], [0.719, 8.327, 9.25], [0.752, 9.759, 7.644]], "N": [[11.142, 2.235, 1.778], [3.379, 7.619, 6.442], [7.338, 7.31, 1.893], [9.134, 5.309, 1.23], [7.207, 4.972, 3.401], [9.133, 6.623, 7.333], [1.232, 2.601, 4.144]], "Si": [[3.505, 10.634, 8.907], [4.459, 5.659, 0.122], [6.17, 5.351, 6.764], [5.218, 10.151, 0.642], [4.618, 10.66, 3.44], [5.476, 7.57, 2.498], [0.247, 0.588, 1.286], [9.874, 2.629, 2.93], [2.206, 2.442, 8.195], [9.781, 7.654, 5.972], [5.506, 10.447, 6.611], [6.479, 1.215, 7.713], [8.283, 0.903, 10.454], [7.48, 5.439, 1.737], [9.798, 10.577, 3.836], [2.411, 10.889, 0.816], [8.484, 4.92, 6.823], [7.841, 7.936, 0.203], [8.658, 8.003, 3.081], [4.466, 3.586, 5.362], [6.96, 10.742, 4.09], [1.697, 10.324, 3.569], [3.097, 0.523, 5.949], [2.058, 6.453, 6.187], [4.464, 3.331, 0.869], [9.513, 2.948, 9.945], [8.589, 5.23, 4.494], [6.797, 7.849, 5.498], [0.213, 2.682, 6.976], [4.611, 7.795, 7.778], [0.49, 9.592, 6.212], [0.328, 1.418, 5.091], [11.039, 8.854, 1.441], [6.564, 9.997, 9.305], [3.022, 4.752, 7.781], [7.896, 7.394, 8.324], [0.51, 5.826, 10.817], [0.886, 7.357, 4.004], [3.429, 6.511, 9.379], [3.78, 8.406, 4.951], [9.411, 10.002, 9.778], [6.642, 5.132, 10.699], [5.768, 5.331, 4.404], [9.31, 5.335, 10.641], [2.589, 5.257, 2.474], [8.445, 10.274, 6.779], [9.169, 2.691, 7.637], [0.655, 4.197, 4.476], [8.126, 1.436, 5.087], [0.833, 2.893, 10.063], [3.026, 8.24, 1.927], [10.504, 5.613, 2.224], [5.193, 1.18, 10.963], [8.18, 10.34, 1.008], [1.656, 7.808, 10.268], [2.8, 2.084, 3.409], [1.236, 3.294, 1.156]]}}, "structure_relaxed_by_dft": {"cubic_cell_side_angstrom": 11.16, "positions_angstrom": {"C": [[3.917, 6.531, 1.785], [4.675, 9.224, 2.139], [5.387, 7.332, 4.338], [6.982, 9.726, 5.722], [9.791, 1.264, 4.234], [0.952, 5.162, 1.387], [3.782, 2.0, 4.936], [10.564, 7.474, 2.689], [4.171, 10.226, 5.3], [6.554, 0.755, 9.581], [0.528, 7.669, 5.829], [1.362, 11.034, 5.262], [3.068, 0.864, 7.787], [9.86, 9.667, 5.71], [8.215, 1.116, 6.943], [6.744, 9.397, 11.093], [1.771, 5.668, 4.235], [8.203, 9.334, 8.463], [2.935, 3.345, 2.035], [8.466, 7.165, 4.711], [8.256, 9.918, 2.934], [10.142, 4.417, 3.674], [6.332, 7.16, 7.243], [1.724, 8.887, 0.692], [9.453, 9.046, 0.316], [2.965, 0.254, 2.665], [3.812, 10.982, 10.728], [2.327, 8.507, 3.65], [4.569, 4.488, 6.906], [0.064, 10.364, 2.591], [7.938, 6.56, 10.086], [4.997, 9.59, 8.257]], "H": [[8.56, 2.634, 2.204], [0.961, 4.618, 9.772], [10.493, 0.307, 0.145], [2.402, 9.571, 8.945], [7.545, 2.806, 4.819], [5.921, 2.58, 7.517], [5.619, 3.42, 1.827], [10.793, 10.203, 9.239], [0.343, 4.088, 6.103], [0.715, 8.284, 9.206], [0.781, 9.776, 7.648]], "N": [[11.144, 2.233, 1.77], [3.378, 7.607, 6.455], [7.342, 7.314, 1.891], [9.15, 5.325, 1.237], [7.191, 4.983, 3.388], [9.144, 6.609, 7.32], [1.235, 2.602, 4.145]], "Si": [[3.488, 10.607, 8.909], [4.486, 5.649, 0.135], [6.164, 5.348, 6.754], [5.226, 10.165, 0.658], [4.614, 10.677, 3.454], [5.478, 7.583, 2.518], [0.25, 0.58, 1.285], [9.865, 2.629, 2.917], [2.215, 2.457, 8.185], [9.785, 7.66, 5.962], [5.51, 10.433, 6.62], [6.462, 1.226, 7.712], [8.287, 0.892, 10.47], [7.477, 5.434, 1.718], [9.801, 10.581, 3.824], [2.415, 10.875, 0.808], [8.476, 4.917, 6.815], [7.851, 7.932, 0.196], [8.658, 8.015, 3.085], [4.462, 3.583, 5.351], [6.957, 10.745, 4.097], [1.704, 10.319, 3.57], [3.078, 0.518, 5.942], [2.049, 6.45, 6.202], [4.464, 3.327, 0.875], [9.463, 2.968, 9.965], [8.576, 5.241, 4.486], [6.802, 7.857, 5.512], [0.209, 2.657, 6.989], [4.625, 7.788, 7.786], [0.49, 9.606, 6.215], [0.315, 1.417, 5.078], [11.046, 8.845, 1.441], [6.575, 9.993, 9.307], [3.015, 4.766, 7.797], [7.908, 7.386, 8.326], [0.53, 5.837, 10.84], [0.881, 7.376, 4.015], [3.459, 6.499, 9.394], [3.78, 8.395, 4.96], [9.426, 10.0, 9.776], [6.64, 5.117, 10.671], [5.765, 5.348, 4.425], [9.333, 5.347, 10.647], [2.604, 5.252, 2.49], [8.452, 10.278, 6.778], [9.163, 2.683, 7.65], [0.651, 4.196, 4.481], [8.106, 1.447, 5.076], [0.798, 2.934, 10.045], [3.03, 8.241, 1.933], [10.512, 5.619, 2.245], [5.174, 1.167, 10.953], [8.192, 10.34, 1.02], [1.676, 7.819, 10.238], [2.797, 2.075, 3.396], [1.236, 3.309, 1.156]]}}, "run_times": ["melt and quenches on learned NEPs in LAMMPS, and an anneal on PET-MAD-S 1.6, 6 runs (106 to 107 atoms): 2,762 to 3,677 s each on 4 vCPUs (AMD EPYC, Intel Xeon).", "r²SCAN+rVV10 relaxation in VASP, 6 runs (106 to 107 atoms): 280 to 1,981 s each on 16 vCPUs (AMD EPYC, Intel Xeon).", "r²SCAN response to a field in VASP, 4 runs (106 to 107 atoms): 564 to 1,908 s each on 16 vCPUs (AMD EPYC, Intel Xeon).", "r²SCAN+rVV10 force constants in VASP, 4 runs (106 to 107 atoms): 438 to 583 s each on 16 vCPUs (AMD EPYC, Intel Xeon).", "r²SCAN+rVV10 elastic constants in VASP, 6 runs (106 to 107 atoms): 689 to 986 s each on 16 vCPUs (AMD EPYC, Intel Xeon).", "HSE06 levels in VASP, 4 runs (106 to 107 atoms): 87 to 184 s each on 16 vCPUs (AMD EPYC, Intel Xeon).", "r²SCAN optical spectrum in VASP, 4 runs (106 to 107 atoms): 283 to 524 s each on 16 vCPUs (AMD EPYC, Intel Xeon)."]}